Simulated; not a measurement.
{"formula": "CeV2O6(IO3)", "space_group": "Pbcm", "property": "band gap", "method": {"name": "HSE06, without phonons or spin–orbit coupling", "program": "dft", "known_error": "We have no test on such magnets, and in our tests on 44 magnetic insulators of 3d metals HSE06 missed the measured gap by 0.7 eV on average."}, "notes": ["Whether the gap is direct is judged in the zone of the magnetic cell, which is twice as large as the crystal's primitive cell and folds its bands.", "Spin–orbit coupling, which is left out, splits a partly filled f shell, and may change this gap markedly.", "The remaining notes are on the crystal's structure and ground state.", "r²SCAN leaves the 4f electron of trivalent Ce at the Fermi level, which can make an insulator a metal. A partly filled 4f shell has several states in r²SCAN, and a calculation can end in one that is up to 0.1 eV per atom above the lowest.", "r²SCAN can choose the wrong magnetic order, or give one to a crystal that really has none."], "caution": "The crystal's structure or ground state is in some doubt; see the notes after the results.", "structure": {"cell": {"a": 7.04, "b": 14.449, "c": 7.247}, "sites": [["Ce", "4d", 0.153, 0.0483, 0.25], ["V", "4c", 0.4703, 0.25, 0], ["V", "4d", 0.1774, 0.7711, 0.25], ["I", "4d", 0.2953, 0.4423, 0.25], ["O", "4c", 0.7444, 0.25, 0], ["O", "4d", 0.0079, 0.6928, 0.25], ["O", "4d", 0.0801, 0.8749, 0.25], ["O", "4d", 0.4631, 0.7782, 0.25], ["O", "4d", 0.4749, 0.9957, 0.25], ["O", "8e", 0.1752, 0.51, 0.0707], ["O", "8e", 0.337, 0.1576, 0.0439]], "relaxed_in": "r²SCAN", "starting_structure": "a measured one from the Crystallography Open Database"}, "values": {"band_gap_eV": 1.76, "gap_type": "direct", "least_direct_gap_eV": 1.76, "band_gap_with_spin_orbit_eV": null, "sizes_of_the_largest_moments_within_atomic_spheres_μB": {"Ce": 0.94}}, "ground_state": {"method": "r²SCAN", "program": "dft", "energy_above_hull_meV_per_atom": 22, "band_gap_eV": 0.19, "band_gap_with_spin_orbit_eV": 0.18, "magnetic_order": "ferrimagnetic", "kind_of_order_is_decided_in_this_method": false}, "notes_on_the_results": {"notes": ["Both edges belong to the spin of the positive moments.", "HSE06 with spin–orbit coupling isn't set up here for magnets. The change that the coupling makes in r²SCAN would leave a gap of 1.75 eV, but what it does to this partly filled shell there needn't hold in HSE06.", "The remaining notes are on the crystal's structure and ground state.", "The magnetic order is undecided, since the states that were compared may fill their orbitals differently. Its opposed Ce moments are equal, as in an antiferromagnet, and it counts as ferrimagnetic only because the cell that was calculated lacks the symmetry that relates their sites in the structure that is given.", "In its magnetic order, a distortion shifts atoms by up to 0.02 Å, which is averaged out in the structure that is given.", "The ground state's band edges weren't searched for again with spin–orbit coupling, so its gap with that may be too wide."]}, "run_times": {"this_property": ["HSE06 single point with band energies (104 atoms, 4 k-points, bands at 3 k-points, spin-polarised): 3.3 h on 32 vCPUs (Intel Xeon)."]}}